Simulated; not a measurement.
{"formula": "CsLiF2", "space_group": "C2/c", "property": "electronic permittivity and Born charges", "method": {"name": "HSE06 perturbation theory, with the ions held, on the structure from r²SCAN", "program": "dft", "known_error": "In our tests of HSE06 on 19 crystals without moments, the electronic permittivity was typically 2% from the measured one, and at worst 35% too low."}, "notes": ["The indices and the reflectance, at normal incidence, hold well below the gap and above the vibrations, and the polarisability is by Clausius and Mossotti's relation. A single permittivity is a mean over directions, and the single index and the reflectance follow from the mean electronic permittivity. The principal indices are listed lowest first, and the birefringence is their spread.", "Tensors have x along a and y in the plane of a and b, and a Born tensor is that of the atom at its site's listed position, with a row for each direction of the field. An element's sites are numbered in the structure's order.", "The structure's stability wasn't tested in HSE06.", "The remaining notes are on the crystal's structure and ground state.", "The gap of a halide in r²SCAN is typically 25 to 35% too narrow, by our tests."], "structure": {"cell": {"a": 5.999, "b": 11.65, "c": 8.116, "beta": 93.58}, "sites": [["Cs", "8f", 0.239, 0.0919, 0.4305], ["Li", "8f", 0.2466, 0.2005, 0.8613], ["F", "4e", 0, 0.3219, 0.25], ["F", "4e", 0, 0.8637, 0.25], ["F", "8f", 0.2264, 0.356, 0.9231]], "relaxed_in": "r²SCAN", "starting_structure": "a measured one from the Crystallography Open Database"}, "values": {"electronic_permittivity": 2.16, "refractive_index": 1.47, "principal_refractive_indices": [1.467, 1.468, 1.472], "birefringence": 0.005, "reflectance_below_the_gap": 0.036, "electronic_polarisability_Å3_per_formula_unit": 4.7, "electronic_permittivity_tensor": [[2.16, 0, 0], [0, 2.15, 0], [0, 0, 2.15]], "born_charges_e": [{"site": "Cs", "mean": 1.32, "tensor": [[1.36, 0.02, -0.01], [0.02, 1.2, -0.04], [-0.01, -0.06, 1.39]]}, {"site": "Li", "mean": 1.01, "tensor": [[0.98, 0.03, -0.01], [0.03, 1.05, -0.02], [-0.01, -0.02, 1.02]]}, {"site": "F1", "mean": -1.16, "tensor": [[-1.15, 0, -0.06], [0, -1.09, 0], [-0.05, 0, -1.22]]}, {"site": "F2", "mean": -1.15, "tensor": [[-1.12, 0, 0.03], [0, -1.1, 0], [0.03, 0, -1.24]]}, {"site": "F3", "mean": -1.18, "tensor": [[-1.19, 0, 0.04], [0, -1.16, -0.02], [0.03, -0.03, -1.18]]}]}, "ground_state": {"method": "r²SCAN", "program": "dft", "energy_above_hull_meV_per_atom": 0, "magnetic_order": "none"}, "run_times": {"this_property": ["HSE06 single point (16 atoms, 12 k-points): 10 s on 16 vCPUs (AMD EPYC).", "HSE06 DFPT permittivity and Born charges with their ground state (16 atoms, 12 k-points, further k-points of its own for the field's response): 46 s on 16 vCPUs (AMD EPYC).", "Together these used 15 vCPU-minutes."]}}